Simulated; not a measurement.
{"formula": "Rb2InNpBr6", "space_group": "P2_1/c", "property": "magnetic ordering temperature, exchange couplings and magnons", "method": {"name": "r²SCAN+U (U = 1 eV on Np) fit to collinear orders' energies, with a classical Monte Carlo", "program": "The DFT code and UppASD 6.0.2", "known_error": "Our tests had too few crystals with such spins to give its error."}, "notes": ["These values belong to the calculated collinear order, which may well not be the real one, and another order would have others.", "The couplings are from the energies of collinear orders, with the relaxed crystal held. 13 runs were made, in cells of up to 40 atoms. The k-meshes have 8 to 12 points.", "The Curie–Weiss temperature is much rougher than an ordering temperature, and can have the wrong sign where couplings compete.", "With the same couplings, quantum spins S would have mean-field and Curie–Weiss temperatures (S + 1)/S times as large as these classical ones.", "With a U the couplings and magnons may still be too strong. Classical spins order too low, which can hide that in the temperature.", "The remaining notes are on the crystal's structure and ground state.", "The ground state's moments on neptunium are the spins alone, without the orbital moments that spin–orbit coupling brings. The real moments on neptunium, and their order, may be quite different, or they may vanish.", "r²SCAN+U can choose the wrong magnetic order, or give one to a crystal that really has none."], "caution": "Some of these results are doubtful; see the notes after them.", "values": {"curie_temperature_K": null}, "structure": {"cell": {"a": 7.896, "b": 8.692, "c": 13.7, "beta": 123.04}, "sites": [["Rb", "4e", 0.2119, 0.0861, 0.7482], ["In", "2a", 0, 0, 0], ["Np", "2d", 0.5, 0, 0.5], ["Br", "4e", 0.1449, 0.1765, 0.4448], ["Br", "4e", 0.271, 0.7134, 0.4367], ["Br", "4e", 0.3877, 0.0473, 0.2622]], "relaxed_in": "r²SCAN+U (U = 1 eV on Np)", "starting_structure": "a calculated one from the Alexandria database"}, "ground_state": {"method": "r²SCAN+U", "program": "dft", "energy_above_hull_meV_per_atom": 32, "magnetic_order": "ferromagnetic", "kind_of_order_is_decided_in_this_method": false}, "notes_on_the_results": {"notes": ["The fit is too poor for any of the figures below to be given as a value. Such a misfit comes from couplings of more than two spins, from orbitals that are filled differently in different orders, or from longer couplings than could be fitted.", "They are fitted to E = −Σ J e·e over pairs of unit vectors, so a positive J favours parallel spins. There are 4 couplings, out to 8.7 Å, which take in those of longer bonds. Of the couplings, 3 are too small to tell from none, and taken as none. The fit misses the energies by 0.04 meV per spin, where those energies span 0.11 meV per spin. The spins are Np 4.0 μB, by the orders' net moments. Spin–orbit coupling is left out, and the functional describes the f moments of Np badly, so what follows may be far from the truth.", "The chief couplings in meV, each with the first atom's number of such neighbours: Np–Np +0.01 (2 at 8.69 Å).", "All of one atom's couplings add up to: Np +0.03 meV.", "In the model this order is stable against every small turn, so no spiral, canting or other order lies lower.", "In a classical Monte Carlo (UppASD) it orders at 0.00 K, against 0.10 K in mean field. Its couplings of over a twentieth of the strongest join the spins only into chains. The Monte Carlo's figure then rests on what little holds the order together, and on the shape of the sample that was simulated, so it isn't given as a value. Whether and where the real crystal orders would also depend on quantum fluctuations and on the anisotropy, which is left out. The Curie–Weiss temperature is +0.10 K for these classical spins.", "Magnons, by UppASD's linear spin-wave theory without anisotropy: their band is 0.03 meV wide, and the long waves depend too much on distant couplings to be settled.", "The remaining notes are on the crystal's structure and ground state.", "The magnetic order is undecided, since the lowest states are too close to rank with confidence. The spins lie 7.9 Å or more apart and hardly couple, so they would be paramagnetic at all but the lowest temperatures."]}, "run_times": {"this_property": ["r²SCAN+U single point, 12 runs (spin-polarised): from 21 s (40 atoms, 9 k-points) to 2.0 min (40 atoms, 8 k-points) on 16 vCPUs, summing to 12 min.", "r²SCAN+U single point (20 atoms, 12 k-points, spin-polarised): 66 s on 4 vCPUs (Intel Xeon).", "UppASD, classical Heisenberg Monte Carlo temperature scan with the model's ground state and spin waves (2 spins and 2 couplings per cell, supercells of some thousands of spins): 25 s on 16 vCPUs (Intel Xeon).", "Together these used 3.5 vCPU-hours."]}}